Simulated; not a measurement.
{"formula": "Ni3IrB2", "space_group": "C2/m", "property": "plasma frequency and Fermi velocity", "method": {"name": "r²SCAN", "program": "The DFT code and BoltzTraP2 26.3.1", "known_error": "In our tests on 28 metals, its plasma frequencies missed the measured ones by 13% in the median and were mostly too high, most of all in the magnets Fe and FeSn, at 1.7 and 2.6 times the measured."}, "notes": ["BoltzTraP2 interpolated the bands from 3634 irreducible k-points. The sums over the Fermi surface are at 300 K, without spin–orbit coupling. The plasma frequency is Drude's, unscreened. All electrons are taken to have one mean free path λ, which isn't calculated. Correlations that make electrons heavier are left out."], "caution": "The crystal's structure or ground state is in some doubt; see the notes after the results.", "structure": {"cell": {"a": 11.849, "b": 3.04, "c": 7.261, "beta": 112.28}, "sites": [["Ni", "4i", 0.0777, 0, 0.1969], ["Ni", "4i", 0.2087, 0, 0.577], ["Ni", "4i", 0.2959, 0, 0.9189], ["Ir", "4i", 0.4252, 0, 0.2982], ["B", "4i", 0.1116, 0, 0.9232], ["B", "4i", 0.3862, 0, 0.5834]], "relaxed_in": "r²SCAN", "starting_structure": "a calculated one from the Alexandria database"}, "values": {"plasma_frequency_eV": 3.98, "rms_fermi_velocity_1e5_m_per_s": 3.93, "resistivity_times_mean_free_path_1e-16_ohm_m2": 13.4, "lowest_plasma_frequency_eV": 2.93, "highest_plasma_frequency_eV": 4.77, "resistivity_times_mean_free_path_along_best_axis_1e-16_ohm_m2": 9.67, "resistivity_times_mean_free_path_along_worst_axis_1e-16_ohm_m2": 22.3}, "ground_state": {"method": "r²SCAN", "program": "dft", "energy_above_hull_meV_per_atom": 48, "magnetic_order": "none"}, "notes_on_the_results": {"notes": ["The plasma frequency is 4.77 eV at 3° from [10−1], 4.01 along b and 2.93 at 21° from the normal to the ab plane, with a root mean square of 3.98. On their own k-mesh, these sums have 0.39 states per eV and atom at the Fermi level.", "The resistivity times λ is 9.67 × 10⁻¹⁶ Ω m² along [10−1], 13.3 along b and 22.3 at 23° from the normal to the ab plane, with a harmonic mean of 13.4.", "The remaining notes are on the crystal's structure and ground state.", "Started from a learned potential's guess instead, DFT relaxes the crystal into another form, with space group C2/m and 10.15 Å³ per atom, which is 9 meV per atom lower, and which the energy above the hull doesn't count."]}, "run_times": {"this_property": ["r²SCAN single point with band energies, 11 runs (12 atoms, 432 k-points): from 14 s (bands at 205 k-points) to 24 s (bands at 514 k-points) on 16 vCPUs (AMD EPYC), summing to 3.5 min.", "BoltzTraP2, band interpolation and Boltzmann transport, 3 runs (12 atoms, 6 bands): from 4 s (205 irreducible k-points) to 11 s (1,326 irreducible k-points) on 4 vCPUs (AMD EPYC), summing to 20 s.", "BoltzTraP2, band interpolation and Boltzmann transport (12 atoms, 6 bands, 3,634 irreducible k-points): 48 s on 32 vCPUs (AMD EPYC).", "Together these used 83 vCPU-minutes."]}}